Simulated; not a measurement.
{"formula": "MnSn3Br8", "space_group": "R-3m", "property": "magnetic ordering temperature, exchange couplings and magnons", "method": {"name": "r²SCAN+U+rVV10 (U = 1.7 eV on Mn) fit to collinear orders' energies, with a classical Monte Carlo", "program": "The DFT code and UppASD 6.0.2", "known_error": "On oxides and fluorides with a U it was mostly too low, and came within a quarter of the measured ordering temperature for 7 of 9 in our first test but only 1 of 11 in a second, where it gave 0.1 to 2 times the measured one, and it was far too high for a ferromagnetic iodide."}, "notes": ["The couplings are from the energies of collinear orders, with the relaxed crystal held. 6 runs were made, in cells of up to 24 atoms. The k-meshes have 12 to 16 points.", "The Curie–Weiss temperature is much rougher than an ordering temperature, and can have the wrong sign where couplings compete.", "A coupling's neighbours are the number of such pairs that an atom of its first site has, on average.", "With the same couplings, quantum spins S would have mean-field and Curie–Weiss temperatures (S + 1)/S times as large as these classical ones.", "With a U the couplings and magnons may still be too strong. Classical spins order too low, which can hide that in the temperature.", "The values leave out spin–orbit coupling.", "The remaining notes are on the crystal's structure and ground state.", "In our tests on five chlorides and bromides, the gap in r²SCAN with a U was up to 1.5 eV too narrow.", "r²SCAN+U+rVV10 can choose the wrong magnetic order, or give one to a crystal that really has none."], "caution": "Some of these results are doubtful; see the notes after them.", "structure": {"cell": {"a": 8.438, "c": 18.927}, "sites": [["Mn", "3a", 0, 0, 0], ["Sn", "9e", 0.5, 0, 0], ["Br", "6c", 0, 0, 0.2441], ["Br", "18h", 0.1525, 0.8475, 0.0831]], "relaxed_in": "r²SCAN+U+rVV10 (U = 1.7 eV on Mn)", "starting_structure": "a calculated one from the Alexandria database"}, "values": {"neel_temperature_K": null, "mean_field_temperature_K": 1.8, "curie_weiss_temperature_K": -5.3, "model_keeps_the_order": true, "magnon_bandwidth_meV": 0.37, "mean_spins_with_what_they_induce_μB": {"Mn": 5.0}, "chief_couplings": [{"pair": "Mn–Mn", "distance_Å": 7.97, "neighbours": 6, "spins": "67% opposed", "J_meV": -0.12}, {"pair": "Mn–Mn", "distance_Å": 8.44, "neighbours": 6, "spins": "67% opposed", "J_meV": -0.11}]}, "ground_state": {"method": "r²SCAN+U+rVV10", "program": "dft", "energy_above_hull_meV_per_atom": 49, "magnetic_order": "antiferromagnetic"}, "notes_on_the_results": {"notes": ["They are fitted to E = −Σ J e·e over pairs of unit vectors, so a positive J favours parallel spins. There are 2 couplings, out to 8.4 Å, which take in those of longer bonds. The fit misses the energies by 0.01 meV per spin, where those energies span 0.92 meV per spin.", "All of one atom's couplings add up to: Mn +0.46 meV. In such a sum each counts as positive where it favours this order. In the model, parallel spins lie 0.92 meV per spin above this order, with the structure held.", "This order isn't quite stable in the model, but cooling it in UppASD finds nothing that is lower by a thousandth of its energy.", "In a classical Monte Carlo (UppASD) it orders at 0.65 K, against 1.8 K in mean field. In two directions or three the order has next to no stiffness against a slow twist, since its couplings are weak there, or cancel. The Monte Carlo's figure then rests on what little holds the order together, and on the shape of the sample that was simulated, so it isn't given as a value. Whether and where the real crystal orders would also depend on quantum fluctuations and on the anisotropy, which is left out.", "The magnons are from linear spin-wave theory without anisotropy, and long waves travel at 0.32 km/s in the fastest direction. The long waves' speed in the slowest direction couldn't be settled. But the long waves depend too much on distant couplings for that to be given as a value.", "The remaining notes are on the crystal's structure and ground state.", "The spins lie 8.0 Å or more apart and hardly couple, so they would be paramagnetic at all but the lowest temperatures."]}, "run_times": {"this_property": ["r²SCAN+U+rVV10 single point, 6 runs (24 atoms, spin-polarised): from 8 s (16 k-points) to 16 s (12 k-points) on 16 vCPUs (Intel Xeon), summing to 77 s.", "UppASD, classical Heisenberg Monte Carlo temperature scan with the model's ground state and spin waves (2 spins and 12 couplings per cell, supercells of some thousands of spins): 30 s on 16 vCPUs (AMD EPYC).", "Together these used 29 vCPU-minutes."]}}